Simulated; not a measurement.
{"formula": "K2YNb5O15", "space_group": "Cmmm", "property": "phonon spectrum", "method": {"name": "harmonic phonons by finite displacements in r²SCAN", "program": "Our DFT code for the forces and phonopy 4.13 for the interpolation, with our own scripts for the force constants and sums", "known_error": "In our tests of r²SCAN, 11 of 136 crystals with a measured structure had an imaginary mode, and in 7 crystals whose lowest mode was at 20i to 73i cm⁻¹, VASP's lay within 9 cm⁻¹ of it."}, "notes": ["The force constants are from frozen waves at 6 distinct wavevectors, on a superlattice that is at least 7 Å across.", "The LO–TO splitting is from Born charges and ε∞ found by perturbation theory in our DFT code with r²SCAN.", "The optical frequencies at Γ are without the shift of the longitudinal modes.", "The zone's boundary is listed only where a wave doubles the cell.", "The dispersion's lines are in the reciprocal axes of the conventional cell, and run from Γ up to the wave that doubles the primitive cell. A point with * is interpolated, which is least sure for the lowest branches, and can make a real mode imaginary. At ζ = 0 the longitudinal modes have their shift for that direction. On a superlattice under 10 Å across, a low mode with * can be off by half or more, as one was in our test of HfVGe.", "A negative frequency is an imaginary one.", "Wavevectors q are in the reciprocal axes of the conventional cell. After ≡ comes the shortest equivalent one.", "The remaining notes are on the crystal's structure and ground state.", "The gap in r²SCAN is typically 20 to 30% too narrow, by our tests."], "caution": "Some of these results are doubtful; see the notes after them.", "structure": {"cell": {"a": 10.312, "b": 15.271, "c": 3.918}, "sites": [["K", "4i", 0, 0.2995, 0], ["Y", "2a", 0, 0, 0], ["Nb", "2c", 0.5, 0, 0.5], ["Nb", "8q", 0.1891, 0.1296, 0.5], ["O", "2b", 0.5, 0, 0], ["O", "4f", 0.25, 0.25, 0.5], ["O", "4h", 0.128, 0, 0.5], ["O", "4j", 0, 0.1617, 0.5], ["O", "8p", 0.1639, 0.1162, 0], ["O", "8q", 0.1346, 0.4073, 0.5]], "relaxed_in": "r²SCAN", "starting_structure": "a calculated one from the Materials Project"}, "values": {"has_imaginary_modes": true, "most_imaginary_frequency_cm-1": -211, "most_imaginary_at": "Γ", "highest_frequency_cm-1": 949, "optical_frequencies_at_gamma_cm-1": [-211, -125, -59, -28, 40, 42, 48, 82, 82, 99, 102, 104, 104, 116, 120, 131, 133, 139, 161, 168, 184, 185, 191, 192, 194, 196, 214, 231, 239, 245, 252, 253, 256, 266, 268, 272, 299, 305, 308, 332, 346, 348, 360, 370, 371, 378, 404, 410, 446, 459, 479, 497, 498, 503, 521, 534, 537, 555, 559, 571, 572, 603, 827, 867, 878, 919], "highest_longitudinal_frequency_at_gamma_cm-1": 923, "frequencies_at_zone_boundary_cm-1": {"q = (1, 0, 0) ≡ (0, 1, 0)": [-211, -99, -25, 33, 44, 44, 48, 55, 56, 74, 79, 90, 102, 104, 109, 127, 129, 132, 149, 161, 162, 170, 171, 174, 183, 187, 189, 203, 204, 212, 215, 223, 233, 242, 247, 254, 264, 278, 283, 300, 303, 332, 336, 354, 357, 360, 368, 399, 409, 420, 430, 446, 480, 484, 489, 494, 499, 514, 540, 541, 556, 571, 577, 592, 819, 823, 865, 870, 944], "q = (1/2, 1/2, 0)": [-205, -102, 12, 33, 42, 44, 50, 72, 77, 85, 88, 102, 103, 103, 109, 118, 121, 123, 144, 145, 151, 153, 163, 165, 180, 180, 191, 198, 216, 222, 226, 232, 242, 260, 262, 268, 280, 282, 283, 293, 298, 320, 333, 335, 350, 368, 369, 400, 420, 422, 438, 445, 461, 467, 501, 507, 519, 528, 537, 538, 555, 572, 584, 586, 797, 838, 856, 912, 923], "q = (1, 0, 1/2)": [-79, -57, 53, 58, 79, 82, 89, 97, 97, 100, 103, 120, 120, 125, 127, 132, 138, 148, 179, 181, 193, 194, 200, 217, 236, 241, 244, 252, 256, 288, 297, 309, 309, 322, 334, 336, 337, 340, 342, 346, 347, 361, 363, 383, 398, 404, 406, 423, 429, 436, 440, 455, 458, 459, 460, 487, 506, 555, 560, 560, 567, 598, 600, 602, 867, 873, 878, 905, 949], "q = (0, 0, 1/2)": [-79, -38, 55, 70, 76, 84, 95, 97, 102, 112, 113, 117, 120, 132, 132, 138, 145, 163, 172, 174, 180, 181, 190, 192, 222, 226, 230, 232, 260, 275, 283, 297, 304, 306, 316, 329, 336, 340, 346, 361, 361, 371, 376, 384, 388, 392, 417, 421, 434, 444, 449, 454, 456, 458, 484, 485, 486, 525, 556, 571, 577, 595, 600, 604, 843, 881, 896, 903, 944], "q = (1/2, 1/2, 1/2)": [-68, 19, 42, 73, 81, 90, 91, 99, 105, 109, 119, 121, 122, 127, 127, 128, 139, 158, 172, 178, 193, 195, 208, 219, 222, 228, 230, 252, 257, 257, 271, 298, 307, 318, 321, 335, 337, 343, 357, 358, 362, 374, 386, 388, 393, 400, 413, 417, 419, 442, 454, 455, 459, 467, 477, 487, 488, 526, 555, 562, 575, 597, 599, 609, 863, 868, 892, 903, 945]}, "dispersion_cm-1": {"(ζ, 0, 0)": {"ζ = 0": [-211, -59, -28, 0, 0, 0, 40, 42, 48, 82, 83, 90, 99, 104, 104, 116, 120, 131, 133, 139, 158, 168, 184, 185, 191, 192, 192, 196, 214, 231, 239, 245, 252, 253, 256, 263, 266, 272, 299, 305, 308, 320, 346, 348, 352, 360, 370, 371, 404, 410, 421, 446, 459, 479, 498, 503, 521, 534, 537, 555, 557, 571, 572, 603, 789, 827, 867, 919, 923], "ζ = 1/2*": [-205, -96, 11, 33, 42, 44, 45, 81, 81, 88, 91, 96, 103, 106, 108, 110, 120, 122, 132, 153, 158, 159, 164, 169, 173, 188, 192, 193, 199, 226, 229, 236, 246, 255, 262, 266, 282, 282, 289, 292, 293, 328, 331, 339, 350, 364, 370, 404, 405, 419, 443, 445, 462, 470, 501, 513, 517, 528, 535, 539, 555, 572, 576, 593, 797, 829, 870, 892, 939], "ζ = 1": [-211, -99, -25, 33, 44, 44, 48, 55, 56, 74, 79, 90, 102, 104, 109, 127, 129, 132, 149, 161, 162, 170, 171, 174, 183, 187, 189, 203, 204, 212, 215, 223, 233, 242, 247, 254, 264, 278, 283, 300, 303, 332, 336, 354, 357, 360, 368, 399, 409, 420, 430, 446, 480, 484, 489, 494, 499, 514, 540, 541, 556, 571, 577, 592, 819, 823, 865, 870, 944]}, "(0, ζ, 0)": {"ζ = 0": [-211, -125, -28, 0, 0, 0, 12, 40, 42, 48, 82, 83, 99, 102, 104, 116, 120, 127, 131, 139, 161, 168, 181, 184, 185, 191, 192, 194, 214, 215, 239, 245, 245, 252, 256, 266, 266, 268, 299, 305, 308, 332, 345, 348, 360, 370, 371, 378, 404, 410, 417, 446, 459, 497, 498, 503, 507, 521, 537, 555, 559, 571, 572, 573, 819, 827, 878, 884, 919], "ζ = 1/2*": [-211, -112, -26, 31, 35, 42, 43, 47, 50, 74, 82, 83, 103, 103, 104, 113, 130, 133, 143, 148, 158, 170, 177, 178, 180, 184, 184, 194, 212, 218, 222, 239, 241, 246, 255, 259, 267, 274, 293, 301, 305, 321, 340, 354, 357, 368, 369, 400, 400, 416, 424, 446, 465, 489, 495, 501, 503, 518, 539, 546, 555, 572, 575, 586, 821, 824, 872, 874, 933], "ζ = 1": [-211, -99, -25, 33, 44, 44, 48, 55, 56, 74, 79, 90, 102, 104, 109, 127, 129, 132, 149, 161, 162, 170, 171, 174, 183, 187, 189, 203, 204, 212, 215, 223, 233, 242, 247, 254, 264, 278, 283, 300, 303, 332, 336, 354, 357, 360, 368, 399, 409, 420, 430, 446, 480, 484, 489, 494, 499, 514, 540, 541, 556, 571, 577, 592, 819, 823, 865, 870, 944]}, "(0, 0, ζ)": {"ζ = 0": [-157, -125, -59, 0, 0, 0, 40, 42, 48, 82, 83, 88, 102, 104, 104, 116, 120, 131, 133, 135, 159, 161, 184, 185, 191, 192, 194, 196, 214, 231, 239, 245, 245, 253, 256, 266, 268, 272, 299, 305, 308, 332, 342, 346, 348, 360, 370, 378, 404, 410, 416, 459, 479, 497, 498, 502, 503, 521, 534, 537, 555, 559, 571, 603, 827, 838, 867, 878, 919], "ζ = 1/4*": [-91, -61, 60, 71, 75, 82, 88, 108, 110, 117, 120, 129, 137, 141, 143, 146, 150, 152, 160, 168, 171, 181, 189, 201, 214, 224, 228, 246, 247, 251, 254, 261, 263, 265, 277, 277, 287, 291, 310, 313, 317, 331, 361, 363, 367, 377, 388, 403, 425, 427, 451, 463, 468, 473, 478, 503, 509, 517, 538, 550, 570, 580, 588, 599, 841, 851, 878, 887, 923], "ζ = 1/2": [-79, -38, 55, 70, 76, 84, 95, 97, 102, 112, 113, 117, 120, 132, 132, 138, 145, 163, 172, 174, 180, 181, 190, 192, 222, 226, 230, 232, 260, 275, 283, 297, 304, 306, 316, 329, 336, 340, 346, 361, 361, 371, 376, 384, 388, 392, 417, 421, 434, 444, 449, 454, 456, 458, 484, 485, 486, 525, 556, 571, 577, 595, 600, 604, 843, 881, 896, 903, 944]}}, "density_of_states": {"bin_width_cm-1": 50, "percent_of_modes": [1, 8, 13, 10, 9, 9, 8, 7, 6, 7, 5, 6, 1, 0, 0, 0, 2, 4, 2], "percent_imaginary": 2.7}, "mean_frequency_cm-1": null, "zero_point_energy_meV_per_atom": null, "vibrational_entropy_J_per_K_mol_atoms": null, "isochoric_heat_capacity_J_per_K_mol_atoms": null}, "ground_state": {"method": "r²SCAN", "program": "our DFT code", "energy_above_hull_meV_per_atom": 17, "magnetic_order": "none"}, "notes_on_the_results": {"notes": ["There are imaginary modes at 6 of the 6 wavevectors that were calculated. The lowest calculated mode is 211i cm⁻¹ at Γ. It has 56% of its kinetic energy on Nb and 44% on O, and moves the atoms mostly along c. O moves furthest. So the crystal would distort at 0 K, unless zero-point motion prevents it. Heat can make such a structure stable, which harmonic phonons can't show.", "The sums over the modes don't count as values, since they need every mode to be real. With every imaginary mode, which is 2.7% of all, taken as a real one of the same size, the sums over the zone give a mean frequency of 327 cm⁻¹, a zero-point energy of 60.8 meV per atom, and at 298 K an entropy of 22.9 and a heat capacity of 19.8 J/(K·mol of atoms). The lowest gap in the spectrum runs from 610 to 789 cm⁻¹."]}, "run_times": {"this_property": ["Our DFT code, r²SCAN single point (23 atoms, 96 k-points): 26 s on 4 vCPUs (AMD EPYC).", "Our DFT code, r²SCAN single point, 107 runs: from 9 s (23 atoms, 96 k-points) to 58 s (46 atoms, 48 k-points) on 16 vCPUs, summing to 55 min.", "Our DFT code, r²SCAN DFPT permittivity and Born charges with their ground state (23 atoms, 63 k-points, further k-points of its own for the field's response): 28 s on 16 vCPUs (AMD EPYC).", "phonopy, phonon spectrum and thermal properties from given force constants (23 atoms): 6 s on 4 vCPUs (AMD EPYC).", "phonopy, phonon density of states from given force constants (23 atoms): 3 s on 4 vCPUs (AMD EPYC).", "phonopy, phonon dispersion from given force constants (23 atoms): 2 s on 4 vCPUs (AMD EPYC).", "Together these used 15 vCPU-hours."]}}